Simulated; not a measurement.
{"formula": "TlAtO3", "space_group": "R3m", "property": "refractive index and optical absorption", "method": {"name": "r²SCAN by independent particles, moved to HSE06's gap, without excitons, local fields, phonons or spin–orbit coupling", "program": "dft", "known_error": "In our test on PbTe, whose gap spin–orbit coupling nearly closes, this method falsely made it a solar cell of 28% efficiency."}, "notes": ["If p, d or f levels of Tl and At form a band edge, spin–orbit coupling mixes them, which can shrink the spread between polarisations.", "The onsets share the error of HSE06's gap. In our tests on ten halides of Tl or Pb, HSE06 without spin–orbit coupling missed the measured gap by 0.3 eV on average, either way.", "In our tests on five halides of Tl or Pb, HSE06's gap with the coupling was 0.4 to 1.0 eV narrower than the measured one.", "Coordinates of k are in the reciprocal axes of the conventional cell.", "The remaining notes are on the crystal's structure and ground state.", "Nearly all the compounds of At from which the hull is built are copies of like elements' compounds, so a missing competing phase is likelier than usual.", "Spin–orbit coupling, left out unless a result names it, is strong in At. In our r²SCAN tests it raised four astatides' formation energies by 0.2 eV per At atom, lowered KAtF₄'s by as much, and narrowed the astatides' gaps by up to 0.9 eV.", "The gap in r²SCAN is typically 20 to 30% too narrow, by our tests.", "With spin–orbit coupling a gap in r²SCAN is usually too narrow, so it needn't be nearer the real one than the gap without."], "caution": "Some of these results are doubtful; see the notes after them.", "values": {"refractive_index_at_long_wavelengths": 2.46, "electronic_permittivity": 6.04, "refractive_index_at_589_nm": 2.65, "refractive_index_at_589_nm_by_polarisation": {"across c": 2.73, "along c": 2.5}, "birefringence_at_long_wavelengths": 0.157, "birefringence_at_589_nm": 0.226, "abbe_number": null, "onset_of_direct_absorption_at_1_per_μm_eV": 2.48, "onset_above_band_gap_eV": 0.02, "onset_of_direct_absorption_at_10_per_μm_eV": 3.12, "direct_absorption_at_589_nm_per_μm": 0, "efficiency_of_an_ideal_solar_cell_0.5_μm_thick_by_direct_absorption_percent": 12.6}, "structure": {"cell": {"a": 6.25, "c": 7.759}, "sites": [["Tl", "3a", 0, 0, 0], ["At", "3a", 0, 0, 0.4988], ["O", "9b", 0.1777, 0.8223, 0.2949]], "relaxed_in": "r²SCAN", "starting_structure": "a guess, made by putting other elements into another crystal's structure, with its cell estimated from like compounds, by learned potentials and a fit to DFT's volumes"}, "ground_state": {"method": "r²SCAN", "program": "dft", "energy_above_hull_meV_per_atom": 10, "magnetic_order": "none"}, "notes_on_the_results": {"notes": ["Spin–orbit coupling takes much of HSE06's gap, so this spectrum, which lacks it, may be far from the real one.", "Every transition is moved up by 0.46 eV, which makes the least direct gap 2.46 eV, as in HSE06. That is also its band gap.", "The transition across r²SCAN's least direct gap, at the zone-boundary point k = (0, 0, 1.5), is allowed: its Kane energy 2|p|²/m is 6.32 eV, as a mean over polarisations (9.5 across c and 0.00 along c). That is summed over the 2 transitions within about 0.03 eV of the lowest.", "Some polarisation reaches 1 per μm at 2.47 eV, and at 2.69 eV all of them do, a spread of 0.22 eV. By axis, it is first reached at 2.47 eV across c and 2.69 eV along c.", "Up to 9 eV, the mean ε₂, smoothed by 0.1 eV, has peaks of 6.6 at 5.4 eV and 9.4 at 7.4 eV.", "The mean index rises by 0.2561 from 656 to 486 nm, for an Abbe number of 6.5, which doesn't count, since the crystal absorbs at or near those wavelengths.", "Sunlight (AM1.5G) offers 6.7 mA/cm² above the band gap of 2.46 eV, of which a film 500 nm thick on a mirror, with no reflection at its front, absorbs 6.3. With only the radiative loss of a perfect absorber with that gap, a film's efficiency would be 12.6%.", "Spin–orbit coupling, which is left out, narrows the least direct gap by 1.15 eV, and may move the onsets by as much. The absorption at 589 nm could then be much stronger. A solar cell's efficiency could be far from this one."]}, "run_times": {"this_property": ["HSE06 single point with band energies (5 atoms, 108 k-points, bands at 3 k-points): 26 s on 16 vCPUs (Intel Xeon).", "r²SCAN single point with independent-particle optics, 2 runs (5 atoms, 196 k-points): 13 s (1 k-point for the optics, 9 empty bands) and 2.9 min (19 empty bands, k·p interpolation between the k-points) on 4 vCPUs (Intel Xeon).", "Together these used 19 vCPU-minutes."]}}